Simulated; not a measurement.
{"formula": "C15H12AuNO2", "space_group": "P-1", "property": "electric field gradients and quadrupole couplings", "method": {"name": "r²SCAN+rVV10", "program": "dft", "known_error": "These runs use's own PAW data, which differ from the ground state's."}, "notes": ["The gradients are for atoms at rest. Vzz is the tensor's principal value of largest size. A coupling is the size of eQVzz/h, for the isotope's tabulated quadrupole moment Q (Stone, IAEA, INDC(NDS)-0833, 2021). A site's number counts its element's sites in the structure's order.", "Spin–orbit coupling is left out, which can move the gradients at and beside Au. In our tests it moved some heavy elements' by next to nothing, and Bi's in Bi₂Se₃ by over half.", "Our tests had no ²H, and no ¹⁴N in a molecule. Where water or a CH₃, NH₃ or NH₄ group turns, a measured coupling is an average, and can be far smaller.", "The remaining notes are on the crystal's structure and ground state.", "In a crystal of molecules, the gap in r²SCAN+rVV10 was typically 35 to 45% narrower than by G₀W₀ in our tests."], "caution": "Some of these results are doubtful; see the notes after them.", "values": {"sites": {"N": {"Vzz_1e21_V_per_m2": -1.07, "asymmetry": 0.57, "isotope": "14N", "quadrupole_coupling_size_MHz": 0.53, "highest_NQR_line_MHz": 0.473}, "H1": {"Vzz_1e21_V_per_m2": 2.73, "asymmetry": 0.05, "isotope": "2H", "quadrupole_coupling_size_MHz": 0.188, "highest_NQR_line_MHz": 0.144}, "H2": {"Vzz_1e21_V_per_m2": 2.75, "asymmetry": 0.06, "isotope": "2H", "quadrupole_coupling_size_MHz": 0.19, "highest_NQR_line_MHz": 0.146}, "H3": {"Vzz_1e21_V_per_m2": 2.71, "asymmetry": 0.07, "isotope": "2H", "quadrupole_coupling_size_MHz": 0.187, "highest_NQR_line_MHz": 0.144}, "H4": {"Vzz_1e21_V_per_m2": 2.6, "asymmetry": 0.07, "isotope": "2H", "quadrupole_coupling_size_MHz": 0.18, "highest_NQR_line_MHz": 0.138}, "H5": {"Vzz_1e21_V_per_m2": 2.56, "asymmetry": 0.11, "isotope": "2H", "quadrupole_coupling_size_MHz": 0.177, "highest_NQR_line_MHz": 0.137}, "H6": {"Vzz_1e21_V_per_m2": 2.65, "asymmetry": 0.09, "isotope": "2H", "quadrupole_coupling_size_MHz": 0.183, "highest_NQR_line_MHz": 0.142}, "H7": {"Vzz_1e21_V_per_m2": 2.71, "asymmetry": 0.08, "isotope": "2H", "quadrupole_coupling_size_MHz": 0.187, "highest_NQR_line_MHz": 0.144}, "H8": {"Vzz_1e21_V_per_m2": 2.76, "asymmetry": 0.06, "isotope": "2H", "quadrupole_coupling_size_MHz": 0.19, "highest_NQR_line_MHz": 0.146}, "H9": {"Vzz_1e21_V_per_m2": 2.73, "asymmetry": 0.06, "isotope": "2H", "quadrupole_coupling_size_MHz": 0.189, "highest_NQR_line_MHz": 0.144}, "H10": {"Vzz_1e21_V_per_m2": 2.55, "asymmetry": 0.1, "isotope": "2H", "quadrupole_coupling_size_MHz": 0.176, "highest_NQR_line_MHz": 0.136}, "H11": {"Vzz_1e21_V_per_m2": 2.76, "asymmetry": 0.04, "isotope": "2H", "quadrupole_coupling_size_MHz": 0.191, "highest_NQR_line_MHz": 0.145}, "H12": {"Vzz_1e21_V_per_m2": 2.79, "asymmetry": 0.06, "isotope": "2H", "quadrupole_coupling_size_MHz": 0.193, "highest_NQR_line_MHz": 0.147}, "Au": {"Vzz_1e21_V_per_m2": -92.7, "asymmetry": 0.11, "Vzz_axis": "towards a neighbouring C", "isotope": "197Au", "quadrupole_coupling_size_MHz": 1227, "highest_NQR_line_MHz": 615}, "C1": {"Vzz_1e21_V_per_m2": 3.06, "asymmetry": 0.34}, "C2": {"Vzz_1e21_V_per_m2": 3.65, "asymmetry": 0.98}, "C3": {"Vzz_1e21_V_per_m2": 3.59, "asymmetry": 0.12}, "C4": {"Vzz_1e21_V_per_m2": -3.34, "asymmetry": 0.7}, "C5": {"Vzz_1e21_V_per_m2": 2.13, "asymmetry": 0.82}, "C6": {"Vzz_1e21_V_per_m2": 3.03, "asymmetry": 0.16}, "C7": {"Vzz_1e21_V_per_m2": 3.49, "asymmetry": 0.11}, "C8": {"Vzz_1e21_V_per_m2": -5.74, "asymmetry": 0.16}, "C9": {"Vzz_1e21_V_per_m2": 4.97, "asymmetry": 0.09}, "C10": {"Vzz_1e21_V_per_m2": 3.02, "asymmetry": 0.32}, "C11": {"Vzz_1e21_V_per_m2": 3.56, "asymmetry": 0.17}, "C12": {"Vzz_1e21_V_per_m2": 3.37, "asymmetry": 0.15}, "C13": {"Vzz_1e21_V_per_m2": 4.46, "asymmetry": 0.16}, "C14": {"Vzz_1e21_V_per_m2": 3.38, "asymmetry": 0.06}, "C15": {"Vzz_1e21_V_per_m2": 3.29, "asymmetry": 0.06}, "O1": {"Vzz_1e21_V_per_m2": 15.5, "asymmetry": 0.35, "isotope": "17O", "quadrupole_coupling_size_MHz": 9.6, "highest_NQR_line_MHz": 2.81}, "O2": {"Vzz_1e21_V_per_m2": -14.4, "asymmetry": 0.05, "isotope": "17O", "quadrupole_coupling_size_MHz": 8.89, "highest_NQR_line_MHz": 2.67}}}, "structure": {"cell": {"a": 5.975, "b": 6.816, "c": 15.655, "alpha": 97.02, "beta": 92.99, "gamma": 89.79}, "sites": [["N", "2i", 0.063, 0.2657, 0.3949], ["H", "2i", 0.1179, 0.186, 0.7484], ["H", "2i", 0.0742, 0.7945, 0.3926], ["H", "2i", 0.1347, 0.323, 0.2368], ["H", "2i", 0.1368, 0.7594, 0.8893], ["H", "2i", 0.2185, 0.0746, 0.0041], ["H", "2i", 0.2292, 0.3343, 0.0384], ["H", "2i", 0.3414, 0.8744, 0.5958], ["H", "2i", 0.3489, 0.4516, 0.7344], ["H", "2i", 0.3896, 0.0416, 0.2787], ["H", "2i", 0.4518, 0.2192, 0.9788], ["H", "2i", 0.4612, 0.5763, 0.1257], ["H", "2i", 0.5067, 0.9031, 0.8672], ["Au", "2i", 0.4212, 0.3203, 0.5488], ["C", "2i", 0.029, 0.7385, 0.7556], ["C", "2i", 0.0555, 0.7192, 0.0931], ["C", "2i", 0.0508, 0.7561, 0.2552], ["C", "2i", 0.0903, 0.7718, 0.6737], ["C", "2i", 0.1591, 0.6981, 0.1792], ["C", "2i", 0.1616, 0.7443, 0.3348], ["C", "2i", 0.1806, 0.7851, 0.8252], ["C", "2i", 0.2012, 0.292, 0.4503], ["C", "2i", 0.2725, 0.218, 0.988], ["C", "2i", 0.2997, 0.8489, 0.6602], ["C", "2i", 0.3762, 0.6224, 0.1843], ["C", "2i", 0.3894, 0.864, 0.8126], ["C", "2i", 0.3822, 0.6726, 0.3416], ["C", "2i", 0.4488, 0.8951, 0.7306], ["C", "2i", 0.4829, 0.608, 0.2639], ["O", "2i", 0.1662, 0.2542, 0.9068], ["O", "2i", 0.1605, 0.7146, 0.0281]], "relaxed_in": "r²SCAN+rVV10", "starting_structure": "a measured one from the Crystallography Open Database"}, "ground_state": {"method": "r²SCAN+rVV10", "program": "dft", "energy_above_hull_meV_per_atom": 263, "magnetic_order": "none"}, "notes_on_the_results": {"notes": ["By Löwdin's projections in the DFT code, Au's d orbitals hold 9.48 electrons, and dxy + dx²−y² − (dxz + dyz)/2 − dz² is +0.39, with z along the axis of Vzz. These counts move charge from anions to cations, so they compare only between sites with like neighbours, and to about 0.03 electron. A positive imbalance makes Vzz more positive, but uneven p orbitals, which aren't counted, often outweigh it.", "The gradient at Au is less sure than the known error says. Those of linear gold(I) were 11 to 38% too small, and those of square-planar gold(III) up to 1.9 mm/s off, most of all where the measured one is near zero.", "Where the asymmetry is near 1, Vzz's sign and axis say little.", "The remaining notes are on the crystal's structure and ground state.", "Its volume ends 6% smaller than in the measured structure from which it began. The calculation leaves out thermal and zero-point expansion."]}, "run_times": {"this_property": ["r²SCAN+rVV10 single point with electric field gradients (62 atoms, 60 k-points): 2.6 min on 4 vCPUs (Intel Xeon).", "r²SCAN+rVV10 single point (62 atoms, 60 k-points): 31 s on 16 vCPUs (AMD EPYC).", "Together these used 19 vCPU-minutes."]}}